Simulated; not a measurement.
{"formula": "Zn5In2S8", "space_group": "I-4m2", "property": "band gap under pressure", "method": {"name": "r²SCAN, from cells of slightly less and more volume with the shape and atoms relaxed, at 0 K", "program": "dft", "known_error": "In our tests of r²SCAN on nine mostly stiff crystals without moments, the gap's dE/d ln V was on average 1.0 eV from the measured one and its dE/dP 7 meV per GPa, though a soft crystal's error per GPa can be many times that."}, "notes": ["The remaining notes are on the crystal's structure and ground state.", "The gap in r²SCAN is typically 20 to 30% too narrow, by our tests."], "structure": {"cell": {"a": 7.689, "c": 10.97}, "sites": [["Zn", "2a", 0, 0, 0], ["Zn", "8h", 0.2386, 0.7386, 0.25], ["In", "4f", 0, 0.5, 0.0112], ["S", "8i", 0.2282, 0, 0.6255], ["S", "8i", 0.2428, 0, 0.1299]], "relaxed_in": "r²SCAN", "starting_structure": "a calculated one, made by putting other elements into a structure from the Materials Project or the Crystallography Open Database and relaxing it with the learned potential PET-OMat"}, "values": {"gap_slope_with_pressure_meV_per_GPa": 64.8, "gap_slope_with_log_volume_eV": -3.86, "least_direct_gap_slope_with_log_volume_eV": -3.86, "hydrostatic_bulk_modulus_GPa": 59.5}, "ground_state": {"method": "r²SCAN", "program": "dft", "energy_above_hull_meV_per_atom": 27, "band_gap_eV": 2.01, "magnetic_order": "none"}, "notes_on_the_results": {"notes": ["With 2% less and more volume (steps of 0.02 in ln V), and the shape and atoms relaxed, the pressure changes by +1.24 and −1.14 GPa, which is a bulk modulus of 59.5 GPa. Each 1% of volume changes a by 0.34% and c by 0.32%.", "The r²SCAN gap changes by +76 meV when squeezed and by −78 meV when stretched, so dE/d ln V is −3.86 eV and dE/dP is 64.8 meV per GPa.", "The gap stays direct, so the least direct gap has nearly the same slope."]}, "run_times": {"this_property": ["r²SCAN relaxation in a fixed cell, 5 runs (15 atoms, 5×5×5 k-mesh): from 12 s (3 steps) to 20 s (6 steps) on 16 vCPUs (AMD EPYC), summing to 73 s.", "r²SCAN single point with band energies, 3 runs (15 atoms, 3×3×3 k-mesh, bands at 32 k-points): 19 to 24 s each on 4 vCPUs (AMD EPYC), summing to 64 s.", "Together these used 24 vCPU-minutes."]}}